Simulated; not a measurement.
{"formula": "K2NaGaO3", "space_group": "Cmme", "property": "elastic stiffness", "method": {"name": "r²SCAN, from the stresses under strains of about 1% with the atoms relaxed, at 0 K", "program": "dft", "known_error": "In our tests of r²SCAN on semiconductors and insulators without moments, the bulk modulus was typically 6% from the measured one (167 crystals), and the shear modulus 4%, mostly too high (57)."}, "notes": ["The constants are the independent ones, in Voigt's notation, with x along a and y in the plane of a and b.", "The first three moduli are a polycrystal's, as Hill's means of Reuss's and Voigt's bounds, and they give the sound speeds and the Debye temperature. The hydrostatic bulk modulus is a single crystal's, in the limit of zero pressure. The minimum conductivity is Cahill's estimate of what vibrations alone would carry in the same solid fully disordered, at high temperature, and isn't the crystal's.", "An elastically stable crystal can still have unstable vibrations.", "The remaining notes are on the crystal's structure and ground state.", "The gap in r²SCAN is typically 20 to 30% too narrow, by our tests."], "values": {"bulk_modulus_GPa": 62.7, "shear_modulus_GPa": 33.6, "young_modulus_GPa": 85.6, "poisson_ratio": 0.27, "elastically_stable": true, "elastic_constants_GPa": {"C11": 120, "C12": 30.3, "C13": 49.9, "C22": 99.4, "C23": 36.7, "C33": 117, "C44": 27.5, "C55": 47.2, "C66": 25.2}, "density_g_per_cm3": 3.26, "hydrostatic_bulk_modulus_GPa": 62.1, "bulk_modulus_bounds_GPa": [62.1, 63.3], "shear_modulus_bounds_GPa": [32.7, 34.6], "universal_anisotropy_index": 0.3, "bulk_over_shear_modulus": 1.86, "young_moduli_along_x_y_z_GPa": [95.9, 85.7, 89.5], "linear_compressibilities_along_x_y_z_per_TPa": [4.78, 7.01, 4.33], "longitudinal_sound_speed_km_per_s": 5.74, "transverse_sound_speed_km_per_s": 3.21, "mean_sound_speed_km_per_s": 3.57, "debye_temperature_K": 423, "minimum_lattice_thermal_conductivity_W_per_m_K": 1.1}, "structure": {"cell": {"a": 6.112, "b": 10.986, "c": 6.635}, "sites": [["K", "4a", 0.25, 0, 0], ["K", "4g", 0, 0.25, 0.3442], ["Na", "4b", 0.25, 0, 0.5], ["Ga", "4g", 0, 0.25, 0.8333], ["O", "4e", 0.25, 0.25, 0], ["O", "8m", 0, 0.1081, 0.6885]], "relaxed_in": "r²SCAN", "starting_structure": "a calculated one, made by putting other elements into a structure from the Materials Project or the Crystallography Open Database and relaxing it with the learned potential PET-OMat"}, "ground_state": {"method": "r²SCAN", "program": "dft", "energy_above_hull_meV_per_atom": 0, "magnetic_order": "none"}, "run_times": {"this_property": ["r²SCAN relaxation in a fixed cell for the elastic constants, 7 runs (14 atoms, 96 k-points): from 9 s (3 steps) to 15 s (4 steps) on 16 vCPUs (Intel Xeon), summing to 96 s."]}}